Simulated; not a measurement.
{"formula": "TiCoPt", "space_group": "Cmcm", "property": "Bader charges", "method": {"name": "r²SCAN, with Bader's analysis of the density", "program": "our DFT code", "known_error": "In our tests on over 100 crystals, our DFT code's and VASP's mean charges of an element differed by 0.01 e in the median, and by about 0.3 e at most, in perchlorates, where our DFT code's match a calculation with all the electrons."}, "notes": ["A Bader charge is not an oxidation state: in a salt it's usually smaller, and in an alloy it also counts how the atoms share the space.", "Our own script averages the atoms' charges, and gives any maximum of the density on a bond between two like atoms of a non-metal or metalloid to those atoms.", "Electrons between the atoms, as in an electride, count as an atom's unless the density has a maximum there.", "The values leave out spin–orbit coupling.", "The remaining notes are on the crystal's structure and ground state.", "r²SCAN puts the magnetic metals Cr, Fe and Co too low in energy beside many of their compounds, so one that has been made can seem unstable, most of all where that element is among its competing phases.", "r²SCAN can give a metal moments that are too large, or that the real one lacks, and can choose the wrong order."], "values": {"mean_charges_e": {"Ti": 1.49, "Co": -0.21, "Pt": -1.28}, "mean_basin_volumes_Å3": {"Ti": 9.2, "Co": 12.0, "Pt": 20.1}}, "structure": {"cell": {"a": 3.725, "b": 11.405, "c": 3.883}, "sites": [["Ti", "4c", 0, 0.1049, 0.25], ["Co", "4c", 0, 0.7485, 0.25], ["Pt", "4c", 0, 0.4129, 0.25]], "relaxed_in": "r²SCAN", "starting_structure": "a calculated one from the Alexandria database"}, "ground_state": {"method": "r²SCAN", "program": "our DFT code", "energy_above_hull_meV_per_atom": 59, "magnetic_order": "antiferromagnetic"}, "run_times": {"this_property": ["Our DFT code, r²SCAN single point with Bader charges (12 atoms, 768 k-points, spin-polarised): 48 s on 16 vCPUs (AMD EPYC)."]}}